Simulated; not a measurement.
{"formula": "Ti5Pt4Ga", "space_group": "P4/mmm", "property": "altermagnetism and spin splitting", "method": {"name": "r²SCAN", "program": "dft", "known_error": "Its classing of a given order agreed with a second analysis for all 137 antiferromagnets in our tests, so it is as sure as the calculated order and structure."}, "notes": ["In the calculated order, spins are parallel out to 2.82 Å, and opposed in all of the Ti2–Ti3 pairs at 3.86 Å and in all of the Ti1–Ti2 pairs at 3.88 Å. An element's sites are numbered as they come in the structure. The real crystal's pattern can be another.", "The values leave out spin–orbit coupling.", "The remaining notes are on the crystal's structure and ground state.", "r²SCAN can give a metal moments that are too large, or that the real one lacks, and can choose the wrong order."], "caution": "The crystal's structure or ground state is in some doubt; see the notes after the results.", "values": {"is_altermagnet": false, "largest_spin_moment_within_a_sphere_μB": 0.74}, "structure": {"cell": {"a": 2.816, "c": 19.486}, "sites": [["Ti", "1a", 0, 0, 0], ["Ti", "2g", 0, 0, 0.1991], ["Ti", "2g", 0, 0, 0.3973], ["Pt", "2h", 0.5, 0.5, 0.0992], ["Pt", "2h", 0.5, 0.5, 0.2985], ["Ga", "1d", 0.5, 0.5, 0.5]], "relaxed_in": "r²SCAN", "starting_structure": "a calculated one from the Alexandria database"}, "ground_state": {"method": "r²SCAN", "program": "dft", "energy_above_hull_meV_per_atom": 26, "magnetic_order": "antiferromagnetic", "kind_of_order_is_decided_in_this_method": false}, "notes_on_the_results": {"notes": ["It isn't an altermagnet, since a translation takes one spin's atoms to the other's, which makes the two spins' bands the same at every k-point. None of the orders that were searched is one.", "The remaining notes are on the crystal's structure and ground state.", "The magnetic order is undecided, since the lowest states are too close to rank with confidence."]}}